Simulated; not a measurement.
{"series": "Bi on As in InAs", "what_changes": "the dopant's concentration, and with it the shape of its ordered array", "about": "These values are gathered from the members' own records, and the series may have further members that aren't given here. A pair of members is compared in the methods that have both. The methods disagree on it if two put it in opposite orders, each by more than any stated margin, and it's otherwise too close to tell if one is within that margin. Signs are counted likewise. A percentage is null where the mean size is within the margin. Agreement between methods doesn't show that they're right.", "quantities": [{"quantity": "free electrons for each dopant, with holes negative", "methods_and_checks": ["Plane-wave PAW calculations in VASP 6.6.1 (our patched build) of ordered supercells with the undoped lattice, on r²SCAN's structures (with rVV10 in a layered host), with no spin–orbit coupling. Our own script unfolds their bands onto the host's."], "members": [{"member": "1.56% of the As sites (2.8×10²⁰ cm⁻³)", "r²SCAN": 0.0, "TASK": 0.0, "LAK": 0.0}, {"member": "3.12% of the As sites (5.6×10²⁰ cm⁻³)", "HSE06": 0.0, "r²SCAN": 0.0, "TASK": 0.0, "LAK": 0.0}, {"member": "6.25% of the As sites (1.1×10²¹ cm⁻³)", "HSE06": 0.0, "r²SCAN": 0.0, "TASK": 0.0, "LAK": 0.0}], "agreement": {"margin": 0.15, "all methods": {"on_each_member's_sign": {"agree": 0, "disagree": 0, "too_close_to_tell": 3}, "on_each_pair's_order": {"agree": 0, "disagree": 0, "too_close_to_tell": 3}}, "TASK against r²SCAN": {"on_each_member's_sign": {"agree": 0, "disagree": 0, "too_close_to_tell": 3}, "on_each_pair's_order": {"agree": 0, "disagree": 0, "too_close_to_tell": 3}, "mean_difference": 0.0, "mean_absolute_difference_as_percent_of_the_mean_size": null, "mean_absolute_difference_in_changes_between_members_as_percent_of_their_mean_size": null}, "LAK against r²SCAN": {"on_each_member's_sign": {"agree": 0, "disagree": 0, "too_close_to_tell": 3}, "on_each_pair's_order": {"agree": 0, "disagree": 0, "too_close_to_tell": 3}, "mean_difference": 0.0, "mean_absolute_difference_as_percent_of_the_mean_size": null, "mean_absolute_difference_in_changes_between_members_as_percent_of_their_mean_size": null}, "HSE06 against r²SCAN": {"on_each_member's_sign": {"agree": 0, "disagree": 0, "too_close_to_tell": 2}, "on_each_pair's_order": {"agree": 0, "disagree": 0, "too_close_to_tell": 1}, "mean_difference": 0.0, "mean_absolute_difference_as_percent_of_the_mean_size": null, "mean_absolute_difference_in_changes_between_members_as_percent_of_their_mean_size": null}}}, {"quantity": "the gap between the cell's own filled and empty bands, at the undoped lattice, in eV"}, {"quantity": "the change in the gap between the host's band edges, at the undoped lattice, in eV", "methods_and_checks": ["Plane-wave PAW calculations in VASP 6.6.1 (our patched build) of ordered supercells with the undoped lattice, on r²SCAN's structures (with rVV10 in a layered host), with no spin–orbit coupling. Our own script unfolds their bands onto the host's. None of these functionals has the carriers' dynamical screening, which narrows a real doped crystal's gap, and only the hybrid has part of their exchange. The gap's narrowing by carriers missed our check: for Si in β-Ga₂O₃ and Zn in GaAs, HSE06 gave only about 12% of that inferred from measurements, and the meta-GGAs about 5%. For 11 isovalent dopants in tetrahedral hosts and In₂O₃, HSE06's change of gap, with the lattice free, always had the measured sign, and a median error of 0.02 eV, or 18% (15 to 34% in the meta-GGAs). It missed our check on the differences between one host's dopants. The array's shape matters. For 147 dopants in two shapes of cell, scaled to one concentration, r²SCAN's change of gap differed by a median of 0.012 eV (28% of it), and for one in ten by over 0.04 eV, or more than its own size. The edges are the host's own, at Γ and at Γ, and each is the mean of any states that the dopant splits, at one k-point of the cell. Its own states, a split-off one or another valley may lie further into the gap."], "members": [{"member": "1.56% of the As sites (2.8×10²⁰ cm⁻³)", "r²SCAN": -0.027, "TASK": -0.035, "LAK": -0.04}, {"member": "3.12% of the As sites (5.6×10²⁰ cm⁻³)", "HSE06": -0.046, "r²SCAN": -0.043, "TASK": -0.057, "LAK": -0.062}, {"member": "6.25% of the As sites (1.1×10²¹ cm⁻³)", "HSE06": -0.075, "r²SCAN": -0.069, "TASK": -0.094, "LAK": -0.103}], "agreement": {"margin": 0.01, "all methods": {"on_each_member's_sign": {"agree": 3, "disagree": 0}, "on_each_pair's_order": {"agree": 3, "disagree": 0}}, "TASK against r²SCAN": {"on_each_member's_sign": {"agree": 3, "disagree": 0}, "on_each_pair's_order": {"agree": 3, "disagree": 0}, "mean_difference": -0.0157, "mean_absolute_difference_as_percent_of_the_mean_size": 33.8, "mean_absolute_difference_in_changes_between_members_as_percent_of_their_mean_size": 40.5}, "LAK against r²SCAN": {"on_each_member's_sign": {"agree": 3, "disagree": 0}, "on_each_pair's_order": {"agree": 3, "disagree": 0}, "mean_difference": -0.022, "mean_absolute_difference_as_percent_of_the_mean_size": 47.5, "mean_absolute_difference_in_changes_between_members_as_percent_of_their_mean_size": 50.0}, "HSE06 against r²SCAN": {"on_each_member's_sign": {"agree": 2, "disagree": 0}, "on_each_pair's_order": {"agree": 1, "disagree": 0}, "mean_difference": -0.0045, "mean_absolute_difference_as_percent_of_the_mean_size": 8.0, "mean_absolute_difference_in_changes_between_members_as_percent_of_their_mean_size": 11.5}}}, {"quantity": "the change in the gap once the lattice is free, in eV", "methods_and_checks": ["Plane-wave PAW calculations in VASP 6.6.1 (our patched build) of ordered supercells with the undoped lattice, on r²SCAN's structures (with rVV10 in a layered host), with no spin–orbit coupling. Our own script unfolds their bands onto the host's. None of these functionals has the carriers' dynamical screening, which narrows a real doped crystal's gap, and only the hybrid has part of their exchange. The gap's narrowing by carriers missed our check: for Si in β-Ga₂O₃ and Zn in GaAs, HSE06 gave only about 12% of that inferred from measurements, and the meta-GGAs about 5%. For 11 isovalent dopants in tetrahedral hosts and In₂O₃, HSE06's change of gap, with the lattice free, always had the measured sign, and a median error of 0.02 eV, or 18% (15 to 34% in the meta-GGAs). It missed our check on the differences between one host's dopants. The array's shape matters. For 147 dopants in two shapes of cell, scaled to one concentration, r²SCAN's change of gap differed by a median of 0.012 eV (28% of it), and for one in ten by over 0.04 eV, or more than its own size. The edges are the host's own, at Γ and at Γ, and each is the mean of any states that the dopant splits, at one k-point of the cell. Its own states, a split-off one or another valley may lie further into the gap. To that is added the undoped host's change of gap, in r²SCAN, under the strain that would free the doped cell."], "members": [{"member": "1.56% of the As sites (2.8×10²⁰ cm⁻³)", "r²SCAN": -0.053, "TASK": -0.061, "LAK": -0.066}, {"member": "3.12% of the As sites (5.6×10²⁰ cm⁻³)", "HSE06": -0.097, "r²SCAN": -0.094, "TASK": -0.108, "LAK": -0.114}, {"member": "6.25% of the As sites (1.1×10²¹ cm⁻³)", "HSE06": -0.178, "r²SCAN": -0.172, "TASK": -0.198, "LAK": -0.206}], "agreement": {"margin": 0.01, "all methods": {"on_each_member's_sign": {"agree": 3, "disagree": 0}, "on_each_pair's_order": {"agree": 3, "disagree": 0}}, "TASK against r²SCAN": {"on_each_member's_sign": {"agree": 3, "disagree": 0}, "on_each_pair's_order": {"agree": 3, "disagree": 0}, "mean_difference": -0.016, "mean_absolute_difference_as_percent_of_the_mean_size": 15.0, "mean_absolute_difference_in_changes_between_members_as_percent_of_their_mean_size": 15.1}, "LAK against r²SCAN": {"on_each_member's_sign": {"agree": 3, "disagree": 0}, "on_each_pair's_order": {"agree": 3, "disagree": 0}, "mean_difference": -0.0223, "mean_absolute_difference_as_percent_of_the_mean_size": 21.0, "mean_absolute_difference_in_changes_between_members_as_percent_of_their_mean_size": 17.6}, "HSE06 against r²SCAN": {"on_each_member's_sign": {"agree": 2, "disagree": 0}, "on_each_pair's_order": {"agree": 1, "disagree": 0}, "mean_difference": -0.0045, "mean_absolute_difference_as_percent_of_the_mean_size": 3.4, "mean_absolute_difference_in_changes_between_members_as_percent_of_their_mean_size": 3.8}}}, {"quantity": "the lattice's mean linear strain over the dopants' density, in Å³", "methods_and_checks": ["r²SCAN in VASP 6.6.1 (our patched build): the stress of an ordered supercell, relaxed at the undoped lattice, over the host's stiffness. Against measured lattices, for 17 dopants in Si, Ge, diamond, GaAs, GaSb and two oxides, the median error in the strain over the dopants' density was 0.25 Å³, or 9%, with every sign right, which passed our check. In those oxides, Nb's in SrTiO₃ was 1% too large, and Sn's in In₂O₃ 37% too small. It has no layered host."], "members": [{"member": "1.56% of the As sites (2.8×10²⁰ cm⁻³)", "r²SCAN": 5.71}, {"member": "3.12% of the As sites (5.6×10²⁰ cm⁻³)", "r²SCAN": 5.65}, {"member": "6.25% of the As sites (1.1×10²¹ cm⁻³)", "r²SCAN": 5.66}]}]}